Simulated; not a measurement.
{"material": "amorphous SiO₂/largely crystalline HfO₂ with an oxide layer of 50% Nb and 50% Tl", "family": "dipole layers between amorphous silica and largely crystalline hafnia", "design": {"dopant": "Nb", "codopant": "Tl", "share": 50}, "added_cations_1e14_per_cm2": {"Nb": 3.63, "Tl": 3.63}, "method": "Learned potentials made this structure. NEP89 quenched the two films, and PET-MAD relaxed them, and then, with every mass set to 25 u, melted the middle of the stack at 5000 K, held it at 3200 K for 4.5 ps, cooled it to 1400 K in 9 ps and then to 100 K, and relaxed it. r²SCAN at 500 eV (PAW, Γ point, dipole correction) then relaxed it for up to 12 steps, towards 0.12 eV/Å. Atoms tagged 0 stayed where the potentials put them, and those tagged 2 moved as one body. The undoped stacks' and crystalline oxides' values were calculated beforehand in the DFT code, with the same PAW files. A threshold shift is the vacuum step of a blank, which is the same stack with a layer of HfO₂, less this stack's.", "check_against_measurements": "This method missed its check: for six elements, differences between mean shifts were 0.32 V off, where 0.25 was allowed and predicting no change gives 0.44. That supports a large change's direction, and not its size. The other quantities are unchecked. No measured shift was compared for Nb. No measured shift was compared for Tl.", "limits": "There is no silicon channel, gate metal or fixed charge, and the layer was put at the interface by hand. The potentials have no explicit long-range electrostatics. PET-MAD's energies favour large dipoles more than r²SCAN's do, so it probably exaggerates differences between layers. The slab's free faces can set its gap. The melt's height is fixed by an assumed volume for each oxide, which the added thickness mostly repeats.", "note": "This is one small glass. Its step scatters from glass to glass by 0.6 to 1.2 V, depending on the layer, so only the mean of many is a prediction. A state's shares are as the DFT code divides it among the atoms, and another division would give other shares.", "zero_of_the_shifts": "The blank only adds HfO₂ to HfO₂, which should shift nothing, yet its vacuum step lies 0.26 ± 0.05 V from that of the stack with no layer, for an unknown cause. So the zero of these shifts is unsure by about that much, and those from the blank were mostly more negative than the measured ones.", "threshold_shift_of_all_cells_V": {"mean": -0.577, "standard_error": 0.077, "cells": 125, "mean_from_the_stack_with_no_layer": -0.313}, "r2SCAN": {"vacuum_step_hafnia_less_silica_eV": -1.838, "slab_gap_eV": 2.376, "highest_filled_state_shares": {"O": 0.64, "Si": 0.04, "Hf": 0.0, "Tl": 0.32, "Nb": 0.0}, "lowest_empty_state_shares": {"O": 0.33, "Si": 0.0, "Hf": 0.03, "Tl": 0.0, "Nb": 0.63}, "threshold_shift_V": 0.016, "largest_force_left_eV_per_angstrom": 0.055, "dopants": {"Nb": {"effective_coordination_number": 4.28, "oxygen_bond_angstrom": 1.887, "share_of_its_oxygens_on_Si": 0.24, "share_of_its_oxygens_on_Hf": 0.71}, "Tl": {"effective_coordination_number": 3.25, "oxygen_bond_angstrom": 2.601, "share_of_its_oxygens_on_Si": 0.47, "share_of_its_oxygens_on_Hf": 0.6}}, "Si_O_Si_bridges": 44, "oxygens_on_one_Si": 8, "O_O_bonds": 0}, "structure_from_the_learned_potentials": {"cell_angstrom": [10.5, 10.5, 29.0], "elements": "O O Si O O O O O O Si Si Si Si O O Si O Si O O O Si Si O O Si O O Si O O O O Si O Si Si O O Si O O O O O O O O Si O O O Si O O O O Si Si Si Si O Si Si O O O O O Si O O Hf O O Hf O Hf Hf O O O Hf Hf O O Hf O Hf O Hf O O O Hf O Hf O O O O O Hf O O O O O O O O O O O O O O O O Hf O O Hf Hf O O O Hf O O Hf Hf O O O Hf O O Hf Hf O Hf Hf Hf Tl O O O Nb O Tl O Tl O O O O O Tl Nb Nb Nb O O", "tags": "11001001010010001110111011101010100111100110100101100101011000010011101021212121212121112222221211111221222211121111211111121122221122221221212211111111111111111111", "positions_angstrom": [[8.853, 2.357, 13.654], [4.379, 8.817, 9.581], [0.344, 5.976, 5.96], [9.718, 9.804, 5.149], [4.401, 1.634, 9.584], [4.152, 6.838, 7.647], [7.251, 0.693, 5.033], [8.175, 4.07, 11.738], [0.529, 8.757, 7.268], [6.832, 9.926, 11.117], [0.458, 9.596, 8.64], [3.5, 6.407, 6.22], [4.693, 5.296, 11.185], [6.832, 5.11, 6.51], [0.654, 3.058, 7.692], [5.507, 4.121, 6.379], [6.902, 10.184, 9.531], [9.564, 8.66, 11.093], [7.994, 5.292, 9.03], [6.113, 8.684, 7.653], [2.036, 2.578, 9.781], [5.133, 3.066, 9.359], [7.386, 4.536, 10.35], [4.323, 5.068, 5.763], [0.391, 9.309, 11.91], [1.805, 9.574, 11.193], [4.264, 4.908, 12.675], [5.189, 3.599, 7.887], [0.61, 2.136, 9.022], [5.562, 2.706, 5.507], [6.271, 5.556, 10.964], [8.28, 10.356, 7.236], [6.337, 0.822, 11.728], [6.818, 10.139, 7.92], [4.544, 0.043, 5.117], [3.153, 1.786, 10.642], [3.683, 5.745, 13.942], [5.715, 8.805, 11.723], [9.67, 9.156, 9.53], [5.759, 1.071, 5.67], [3.595, 9.379, 7.267], [3.98, 6.699, 10.885], [6.64, 3.143, 9.936], [9.48, 6.137, 6.89], [6.422, 3.517, 16.934], [8.721, 3.647, 7.241], [3.735, 7.748, 5.258], [1.699, 9.136, 9.635], [0.486, 8.895, 5.633], [9.964, 2.408, 10.066], [9.542, 7.107, 11.369], [1.92, 6.02, 6.438], [4.563, 8.34, 8.071], [6.201, 2.771, 13.31], [1.916, 9.595, 5.189], [4.211, 4.162, 10.159], [0.292, 7.362, 5.064], [4.337, 8.238, 11.056], [5.294, 1.576, 12.691], [8.717, 0.44, 5.765], [3.476, 9.358, 5.639], [0.119, 4.393, 5.482], [10.071, 3.192, 6.476], [7.724, 3.395, 13.189], [9.642, 1.796, 5.763], [0.574, 0.648, 8.264], [3.101, 8.856, 11.954], [2.25, 0.6, 11.248], [3.06, 1.573, 16.75], [8.234, 5.179, 7.378], [8.251, 9.455, 11.686], [5.866, 0.78, 7.266], [6.632, 5.946, 22.44], [1.026, 0.985, 14.802], [4.883, 7.059, 22.149], [6.584, 6.867, 18.476], [6.631, 4.573, 23.912], [4.697, 4.531, 19.865], [1.385, 3.282, 23.54], [10.151, 8.576, 19.526], [3.134, 4.573, 23.911], [4.837, 8.252, 18.279], [8.383, 8.532, 23.536], [3.428, 1.692, 18.686], [1.386, 9.787, 21.953], [3.279, 0.422, 20.287], [8.601, 4.549, 19.772], [6.652, 0.377, 20.316], [3.132, 5.946, 22.438], [3.132, 9.823, 23.912], [10.133, 0.699, 22.436], [10.133, 4.575, 23.913], [3.133, 2.132, 23.967], [6.633, 7.382, 23.965], [1.282, 9.707, 19.783], [1.384, 4.537, 21.956], [9.632, 1.174, 15.129], [10.482, 3.497, 19.13], [8.18, 0.342, 18.207], [10.341, 0.083, 16.892], [4.465, 4.97, 15.184], [8.381, 4.537, 21.957], [8.383, 3.282, 23.54], [5.207, 2.765, 19.183], [10.133, 2.134, 23.964], [3.132, 7.382, 23.963], [4.883, 1.811, 22.15], [10.133, 7.385, 23.964], [9.512, 2.49, 16.579], [7.565, 4.636, 14.265], [8.115, 2.71, 19.143], [8.381, 9.787, 21.952], [5.798, 9.006, 15.437], [10.027, 0.497, 20.263], [1.435, 0.912, 18.579], [5.057, 0.41, 18.278], [8.382, 7.062, 22.148], [3.138, 5.864, 20.348], [6.593, 5.424, 20.195], [1.799, 0.086, 16.439], [3.047, 8.405, 20.202], [7.735, 8.483, 17.74], [6.643, 1.794, 18.12], [6.633, 0.696, 22.44], [1.768, 6.054, 18.22], [6.589, 6.419, 16.406], [10.132, 9.825, 23.906], [1.384, 8.532, 23.536], [4.883, 9.784, 21.955], [1.384, 1.814, 22.149], [8.367, 9.516, 19.794], [9.897, 1.637, 18.358], [4.884, 4.535, 21.954], [6.634, 2.132, 23.966], [6.634, 9.823, 23.911], [4.884, 8.53, 23.538], [2.852, 3.458, 19.478], [8.383, 1.813, 22.148], [3.133, 0.696, 22.44], [1.343, 4.805, 19.768], [1.383, 7.062, 22.148], [5.055, 9.628, 19.868], [10.132, 5.947, 22.44], [4.884, 3.281, 23.538], [10.153, 7.287, 17.191], [6.848, 1.011, 16.202], [8.618, 9.8, 15.041], [2.922, 9.291, 15.245], [4.378, 9.111, 14.229], [8.302, 5.804, 18.33], [0.31, 3.782, 11.708], [2.079, 8.834, 17.932], [1.578, 4.005, 15.83], [4.347, 7.259, 13.808], [4.74, 0.412, 13.692], [3.979, 2.224, 11.996], [2.13, 5.72, 14.176], [4.694, 5.829, 18.348], [10.084, 6.596, 13.579], [3.181, 7.328, 18.692], [7.331, 9.74, 16.313], [6.28, 4.81, 15.673], [6.712, 8.266, 20.047], [10.149, 5.742, 20.384]]}, "structure_after_r2SCAN": {"cell_angstrom": [10.5, 10.5, 29.0], "elements": "O O Si O O O O O O Si Si Si Si O O Si O Si O O O Si Si O O Si O O Si O O O O Si O Si Si O O Si O O O O O O O O Si O O O Si O O O O Si Si Si Si O Si Si O O O O O Si O O Hf O O Hf O Hf Hf O O O Hf Hf O O Hf O Hf O Hf O O O Hf O Hf O O O O O Hf O O O O O O O O O O O O O O O O Hf O O Hf Hf O O O Hf O O Hf Hf O O O Hf O O Hf Hf O Hf Hf Hf Tl O O O Nb O Tl O Tl O O O O O Tl Nb Nb Nb O O", "tags": "11001001010010001110111011101010100111100110100101100101011000010011101021212121212121112222221211111221222211121111211111121122221122221221212211111111111111111111", "positions_angstrom": [[8.859, 2.568, 13.718], [4.383, 8.839, 9.575], [0.344, 5.976, 5.96], [9.718, 9.804, 5.149], [4.428, 1.703, 9.605], [4.152, 6.838, 7.647], [7.251, 0.693, 5.033], [8.212, 4.191, 11.753], [0.529, 8.757, 7.268], [6.84, 10.024, 11.113], [0.458, 9.596, 8.64], [3.5, 6.407, 6.22], [4.726, 5.384, 11.221], [6.832, 5.11, 6.51], [0.654, 3.058, 7.692], [5.507, 4.121, 6.379], [6.903, 10.221, 9.524], [9.555, 8.739, 11.118], [8.01, 5.336, 9.022], [6.113, 8.684, 7.653], [2.046, 2.612, 9.755], [5.151, 3.142, 9.383], [7.411, 4.625, 10.366], [4.323, 5.068, 5.763], [0.397, 9.384, 11.904], [1.812, 9.63, 11.185], [4.347, 5.04, 12.741], [5.189, 3.599, 7.887], [0.617, 2.134, 9.017], [5.562, 2.706, 5.507], [6.3, 5.652, 10.972], [8.28, 10.356, 7.236], [6.338, 0.928, 11.699], [6.818, 10.139, 7.92], [4.544, 0.043, 5.117], [3.163, 1.849, 10.634], [3.749, 5.928, 13.966], [5.722, 8.915, 11.726], [9.674, 9.167, 9.538], [5.759, 1.071, 5.67], [3.595, 9.379, 7.267], [3.994, 6.777, 10.94], [6.652, 3.234, 9.97], [9.48, 6.137, 6.89], [6.517, 3.9, 17.048], [8.721, 3.647, 7.241], [3.735, 7.748, 5.258], [1.704, 9.162, 9.639], [0.486, 8.895, 5.633], [9.981, 2.365, 10.086], [9.485, 7.198, 11.436], [1.92, 6.02, 6.438], [4.563, 8.34, 8.071], [6.223, 2.901, 13.265], [1.916, 9.595, 5.189], [4.243, 4.252, 10.187], [0.292, 7.362, 5.064], [4.35, 8.32, 11.074], [5.313, 1.706, 12.659], [8.717, 0.44, 5.765], [3.476, 9.358, 5.639], [0.119, 4.393, 5.482], [10.071, 3.192, 6.476], [7.715, 3.573, 13.209], [9.642, 1.796, 5.763], [0.574, 0.648, 8.264], [3.105, 8.933, 11.956], [2.27, 0.656, 11.235], [3.159, 1.957, 16.795], [8.234, 5.179, 7.378], [8.263, 9.578, 11.694], [5.866, 0.78, 7.266], [6.714, 6.393, 22.487], [1.124, 1.295, 14.816], [4.965, 7.507, 22.196], [6.665, 7.266, 18.513], [6.712, 5.02, 23.959], [4.773, 4.956, 19.911], [1.466, 3.73, 23.587], [10.234, 9.014, 19.593], [3.216, 5.021, 23.958], [4.916, 8.668, 18.328], [8.465, 8.98, 23.583], [3.496, 2.125, 18.742], [1.467, 10.235, 22.0], [3.35, 0.87, 20.349], [8.692, 4.98, 19.812], [6.733, 0.835, 20.345], [3.214, 6.393, 22.484], [3.214, 10.27, 23.959], [10.215, 1.147, 22.483], [10.215, 5.023, 23.96], [3.215, 2.58, 24.014], [6.715, 7.83, 24.012], [1.362, 10.156, 19.831], [1.466, 4.984, 22.003], [9.742, 1.492, 15.211], [10.568, 3.952, 19.144], [8.285, 0.747, 18.242], [10.475, 0.471, 16.958], [4.51, 5.215, 15.262], [8.463, 4.985, 22.004], [8.465, 3.729, 23.586], [5.283, 3.179, 19.272], [10.215, 2.582, 24.011], [3.214, 7.829, 24.009], [4.965, 2.258, 22.196], [10.215, 7.833, 24.011], [9.62, 2.874, 16.604], [7.523, 4.831, 14.263], [8.224, 3.129, 19.199], [8.463, 10.234, 21.999], [5.852, 9.283, 15.483], [10.11, 0.937, 20.312], [1.521, 1.361, 18.645], [5.105, 0.812, 18.35], [8.464, 7.509, 22.195], [3.219, 6.315, 20.394], [6.675, 5.863, 20.238], [1.929, 0.462, 16.464], [3.142, 8.844, 20.274], [7.799, 8.889, 17.804], [6.724, 2.173, 18.248], [6.714, 1.144, 22.486], [1.853, 6.509, 18.258], [6.665, 6.75, 16.445], [10.214, 10.273, 23.952], [1.466, 8.98, 23.583], [4.964, 10.231, 22.002], [1.466, 2.261, 22.196], [8.452, 9.942, 19.84], [9.993, 2.075, 18.395], [4.966, 4.982, 22.001], [6.716, 2.58, 24.012], [6.715, 10.271, 23.958], [4.965, 8.977, 23.585], [2.934, 3.913, 19.511], [8.464, 2.261, 22.195], [3.214, 1.144, 22.487], [1.419, 5.251, 19.799], [1.464, 7.51, 22.194], [5.127, 10.042, 19.922], [10.214, 6.395, 22.487], [4.966, 3.729, 23.585], [10.216, 7.778, 17.161], [6.843, 1.381, 16.308], [8.662, 10.174, 15.15], [2.98, 9.539, 15.32], [4.427, 9.299, 14.292], [8.394, 6.229, 18.372], [0.348, 3.554, 11.848], [2.172, 9.285, 18.009], [1.674, 4.404, 15.965], [4.415, 7.445, 13.853], [4.769, 0.567, 13.692], [3.971, 2.325, 11.989], [2.19, 5.927, 14.16], [4.768, 6.239, 18.392], [10.034, 6.61, 13.584], [3.262, 7.754, 18.76], [7.34, 10.125, 16.377], [6.333, 5.129, 15.738], [6.786, 8.704, 20.101], [10.233, 6.175, 20.434]]}, "run_times": ["melt and quench of 2 cells with the learned potential PET-MAD, 64 runs (164 atoms): 2,164 to 11,485 s each on 4 vCPUs (AMD EPYC, Intel Xeon).", "r²SCAN relaxation, 126 runs (164 atoms): 118 to 1,470 s each on 16 vCPUs (AMD EPYC, Intel Xeon).", "HSE06 single point, 4 runs (164 atoms): 446 to 1,003 s each on 16 vCPUs (AMD EPYC, Intel Xeon)."]}